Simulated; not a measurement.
{"formula": "BaBeAsH", "space_group": "P4/nmm", "property": "refractive index and optical absorption", "method": {"name": "r²SCAN by independent particles, moved to HSE06's gap, without excitons, local fields, phonons or spin–orbit coupling", "program": "dft", "known_error": "In our tests on 54 crystals with direct gaps over 1.2 eV, it missed the refractive index measured below the gap by 3% on average, while Abbe numbers were about a quarter too high, and absorption near the edge was often only half the measured."}, "notes": ["The onsets share the error of HSE06's gap. In our tests on 150 semiconductors to which it gave 1 to 4 eV, HSE06 missed the measured gap by 0.3 eV on average, and was up to about 1 eV too narrow in ionic ones.", "The remaining notes are on the crystal's structure and ground state.", "The gap in r²SCAN is typically 20 to 30% too narrow, by our tests."], "caution": "Some of these results are doubtful; see the notes after them.", "structure": {"origin_choice": 2, "cell": {"a": 4.024, "c": 9.548}, "sites": [["Ba", "2c", 0.25, 0.25, 0.3267], ["Be", "2a", 0.75, 0.25, 0], ["As", "2c", 0.25, 0.25, 0.867], ["H", "2b", 0.75, 0.25, 0.5]], "relaxed_in": "r²SCAN", "starting_structure": "a calculated one, made by putting other elements into a structure from the Materials Project or the Crystallography Open Database and relaxing it with the learned potential PET-OMat"}, "values": {"refractive_index_at_long_wavelengths": 2.7, "electronic_permittivity": 7.32, "refractive_index_at_589_nm": 3.06, "refractive_index_at_589_nm_by_polarisation": {"across c": 3.11, "along c": 2.95}, "birefringence_at_long_wavelengths": 0.127, "birefringence_at_589_nm": 0.158, "abbe_number": null, "onset_of_direct_absorption_at_1_per_μm_eV": 1.87, "onset_above_band_gap_eV": 0.35, "onset_of_direct_absorption_at_10_per_μm_eV": 2.91, "direct_absorption_at_589_nm_per_μm": 2.1, "efficiency_of_an_ideal_solar_cell_0.5_μm_thick_by_direct_absorption_percent": 22.0}, "ground_state": {"method": "r²SCAN", "program": "dft", "energy_above_hull_meV_per_atom": 102, "magnetic_order": "none"}, "notes_on_the_results": {"notes": ["Every transition is moved up by 0.28 eV, which makes the least direct gap 1.54 eV, as in HSE06. The band gap in HSE06 is 1.52 eV, and without phonons nothing is absorbed between the two.", "The transition across r²SCAN's least direct gap, at Z, is forbidden or nearly so: its Kane energy 2|p|²/m is under 0.01 eV. The first transition at that point whose mean Kane energy is 1 eV or more lies 1.33 eV higher.", "Direct absorption that is under 1 per μm, but can still matter in a thick piece, begins at the least direct gap of 1.54 eV.", "Some polarisation reaches 1 per μm at 1.76 eV, and at 1.99 eV all of them do, a spread of 0.23 eV. By axis, it is first reached at 1.76 eV across c and 1.99 eV along c.", "Up to 9 eV, the mean ε₂, smoothed by 0.1 eV, has a peak of 15 at 4.8 eV.", "Light of 589 nm lies above the direct gap, so the index there is the real part of a complex one, which we haven't tested and which can change fast with the wavelength. The mean index rises by 0.1312 from 656 to 486 nm, for an Abbe number of 15.7, which doesn't count, since the crystal absorbs at or near those wavelengths.", "Sunlight (AM1.5G) offers 28.5 mA/cm² above the band gap of 1.52 eV, of which a film 500 nm thick on a mirror, with no reflection at its front, absorbs 19.8. With only the radiative loss of a perfect absorber with that gap, a film's efficiency would be 22.0%.", "Spin–orbit coupling, which is left out, narrows the least direct gap by 0.12 eV, and may move the onsets by as much.", "The remaining notes are on the crystal's structure and ground state.", "The crystal lies 102 meV per atom above another structure of this formula, one from our own calculations in space group P3m1."]}, "run_times": {"this_property": ["HSE06 single point with band energies (8 atoms, 147 k-points, bands at 3 k-points): 18 s on 16 vCPUs (Intel Xeon).", "r²SCAN single point with independent-particle optics (8 atoms, 100 k-points, 50-point k-mesh for the optics, 69 bands, k·p interpolation between the k-points): 24 s on 4 vCPUs (Intel Xeon).", "r²SCAN single point with independent-particle optics (8 atoms, 100 k-points, 1 k-point for the optics, 22 empty bands): 8 s on 4 vCPUs (Intel Xeon).", "Together these used 6.9 vCPU-minutes."]}}